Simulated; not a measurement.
{"property": "capture of carriers at a defect's level", "host": "α-Al₂O₃", "formula": "Al2O3", "space_group": "R-3c", "defect": "Hg on a site of Al", "symbol": "Hg_Al", "level": "(+2/+1)", "series": ["Capture at the levels of Hg_Al in α-Al₂O₃", "Capture at the (+2/+1) level of Hg_Al in α-Al₂O₃, alone and with a neighbouring defect", "Capture at the (+2/+1) level of defects on a site of Al in α-Al₂O₃", "Capture at the (+2/+1) level of Hg on a cation's site, in several hosts"], "method": "Every value is calculated by DFT, and not measured, in our plane-wave PAW DFT code. Each is under its method's name: the screened hybrid HSE06; DD-r²SCAN, which is r²SCAN with a share of 1/ε∞ = 0.322 of unscreened exact exchange; the middle-range hybrid HISS; or plain r²SCAN, whose gap is too narrow. The cell has 190 sites, on r²SCAN's lattice, with one mean-value k-point and smooth cutoffs centred on 510 eV (HSE06 and HISS) and 540 eV (DD-r²SCAN and r²SCAN). Each charge's start came from a search of many sites, shapes and spins in r²SCAN and HSE06. HSE06 relaxed those starts. To find two states that a downhill path joins, one charge's structure is then given the other charge and relaxed. Each method relaxed both states at those spins, and followed each along the line through the minima, with closed shells kept unpolarised. Lower electronic states were searched for at both minima's structures, and not at the other points. The points take a looser SCF tolerance than the default, which moved a test's energy by under 0.2 meV. Where the carrier leaves its orbital on the defect, the difference of the two curves is extended as a straight line. Levels have Kumagai and Oba's correction (Phys. Rev. B 89, 195205), and count from that method's own band edges. The ions beyond the cell are added, as a second vibration that a point charge displaces, to the relaxation energies, Huang–Rhys factors, light, barriers and cross-sections. Cross-sections follow Alkauskas, Yan and Van de Walle (Phys. Rev. B 90, 075202), on each method's anharmonic curves. All take HSE06's electron–phonon coupling with the bands within 26 meV of the edge, uncorrected for the cell's charge, and a point charge's Sommerfeld factor at HSE06's harmonic mean mass. That analysis is by our own code. There is no spin–orbit coupling, dispersion term, vibrational entropy or narrowing of the gap by vibrations.", "lab_check": {"result": "This kind missed most of the marks that were set before it was compared with measurements. Only its levels passed. The figures are HSE06's, mostly for Si, Ge and GaN, and no gate oxide or silicon nitride was checked.", "levels": "Passed in HSE06 and DD-r²SCAN, and missed in the other two. 55 of 57 were found, and missed by 0.13 eV on average (10% of the gap), and by up to 0.67. DD-r²SCAN's missed by 0.13, HISS's by 0.18 and r²SCAN's by 0.28. Differences within a host missed by 0.14 eV, which is 90% of their mean size, though those over 0.2 eV had the right sign in 93% of pairs. The only three in oxides (Ga₂O₃ and ZnO) were all about 0.4 eV too shallow (34 to 71% of their depth). HSE06's gaps of GaN and AlN are 8% too narrow, and the other hybrids' 5 to 16% too wide. Oxides' gaps may be further off.", "relaxation_energies": "Missed. 20 were too large by 0.17 eV on average (53% of the measured mean), as an offset and not a factor, and the other hybrids' were larger still. In GaN about 0.07 eV of that comes from how the measured ones are defined. Changes within a host were good to 28%, and those over 0.1 eV had the right sign in 96% of pairs. Ten phonon energies were 37% too low, largely as they leave out the ions beyond the cell.", "light": "Missed. All 16 energies were too low, by 0.45 eV on average (17%; DD-r²SCAN's missed by 12% and HISS's by 11%) and by up to 1.3 in ZnO, though changes over 0.2 eV within a host all had the right sign. Ten widths in GaN were within 11% on average, but their order was unreliable.", "cross_sections": "Missed badly. 30 of 44 got a value. The 16 that release under three times their relaxation energy were off by a median factor of 10, and by up to 10⁵. The other 14 were off by a median factor of about 6,000, and by up to 10¹⁰ or more, nearly all too low, as were all 7 at attractive centres.", "barriers": "Missed. The cross-sections' own had a value for only 11, which missed by 0.02 eV on average, or as much as their size. Of the 16 classical barriers on the curves, 8 were under 0.1 eV, and the rest were 0.12 to 2.3 eV. So a high barrier or a small cross-section here doesn't show that the real capture is slow."}, "known_error": "A random sample, of 69 levels of 25 defects, was repeated in HSE06 in a cell about twice as large, at one k-point. In gaps over 2 eV the levels moved by 0.3% of the gap on average, the relaxation energies by 1.5% of their mean and the barriers by 5% of theirs. In narrower gaps those were 1.3%, 7% and 27%, the last mostly in a few cases. Cross-sections typically moved under twofold, but at worst by over 10⁵ (in Ge). By the later, fuller set of those repeats, about one in nine distances between the minima, and one in seven Huang–Rhys factors, moved by 10% or more. Searching 26 crossings in all coordinates changed their barriers by about 20% of their mean, and lowered 5 by over 0.1 eV. In a small cell, VASP's HSE06 repeated 172 sums of the two relaxation energies to 0.3% of their mean in the wider gaps, and to 0.5% in the narrower. In one more it ended in another electronic state, and was 55% higher. A barrier that rests on an extended curve is rough. Searching 47 defects again, with three times the random moves, found a state that was over 0.1 eV lower at 5 of their 154 stable charges (3%), all in oxides.", "definitions": "Q is the mass-weighted distance along the straight line from the higher charge's minimum (x = 0) to the lower's (x = 1). A charge's relaxation energy is its energy at the other's structure above its own minimum. Its phonon energy is from the cell's curvature along Q about that minimum, and its Huang–Rhys factor counts the phonons in its relaxation. A barrier on the curves is the least classical energy at which the two states meet, with the carrier at its band's edge. Tunnelling or a crossing off the line can make a real activation energy far lower, and a repulsive centre's field adds to it. Marcus's is (released − λ)²/4λ, for the mean relaxation energy λ, where the two are within twofold. A capture is inverted if it releases more than the final charge's relaxation energy. Light's energies are vertical ones, between the level and that band's edge. They're given where they lie in the gap and both charges keep the carrier on the defect, and don't show that it glows. A width is at half height, for a Gaussian. It takes one vibration along the line for all those in the cell, and so is narrower than they would give wherever soft and stiff ones both take part. A cross-section is for direct capture by many phonons alone, into one final structure, and is the coefficient over √(3kT/m), with the density-of-states mass. It leaves out capture through excited or hydrogen-like states, other vibrations, Auger capture and light, so a real one can be far larger. The carrier is taken to be in its band, though many oxides trap holes by themselves. A host's atom between the sites, with an empty site beside it, has sometimes just swung aside by about 1 Å, with its bonds whole. A small v is a vacancy.", "notes_with_values_in_HSE06_unless_they_name_another_method": ["Some of these results are doubtful; see the notes after them."], "band_gap_eV": {"HSE06": 8.11, "DD-r²SCAN": 10.15, "HISS": 9.45, "r²SCAN": 7.15}, "level_above_valence_band_eV": {"HSE06": 0.34, "DD-r²SCAN": 1.03, "HISS": 0.69, "r²SCAN": -0.1}, "distance_between_the_minima_u½Å": {"HSE06": 1.64, "DD-r²SCAN": 1.71, "HISS": 1.71, "r²SCAN": 1.4}, "longest_move_of_an_atom_Å": {"HSE06": 0.1, "DD-r²SCAN": 0.11, "HISS": 0.12, "r²SCAN": 0.08}, "part_of_each_relaxation_energy_from_ions_beyond_the_cell_eV": 0.39, "states": [{"charge": 2, "net_spin_μB": 1, "structure_in_HSE06": "One Hg lies on a 6-fold site of Al, with 6 O at 1.98 to 2.16 Å.", "relaxation_is_a_rough_one_from_an_extended_curve_in": "r²SCAN", "relaxation_energy_eV": {"HSE06": 0.89, "DD-r²SCAN": 0.96, "HISS": 1.07, "r²SCAN": 0.65}, "phonon_energy_meV": {"HSE06": 43, "DD-r²SCAN": 47, "HISS": 49, "r²SCAN": 35}, "Huang_Rhys_factor": {"HSE06": 15.0, "DD-r²SCAN": 16.0, "HISS": 17.0, "r²SCAN": 11.0}}, {"charge": 1, "net_spin_μB": 2, "structure_in_HSE06": "One Hg lies on a 6-fold site of Al, with 6 O at 2.05 to 2.15 Å.", "relaxation_energy_eV": {"HSE06": 1.11, "DD-r²SCAN": 1.29, "HISS": 1.32, "r²SCAN": 0.81}, "phonon_energy_meV": {"HSE06": 46, "DD-r²SCAN": 49, "HISS": 49, "r²SCAN": 41}, "Huang_Rhys_factor": {"HSE06": 19.0, "DD-r²SCAN": 22.0, "HISS": 22.0, "r²SCAN": 14.0}}], "electron_capture": {"reaction": "Hg_Al(+2) + e⁻ → Hg_Al(+1)", "centre": "attractive", "energy_released_eV": {"HSE06": 7.77, "DD-r²SCAN": 9.12, "HISS": 8.76, "r²SCAN": 7.25}, "barrier_on_the_curves_eV": {"HSE06": "over 2.5", "DD-r²SCAN": "over 2.5", "HISS": "over 2.5", "r²SCAN": "over 2.5"}, "Marcus's_barrier_eV": {"HSE06": "over 2.5", "DD-r²SCAN": "over 2.5", "HISS": "over 2.5", "r²SCAN": "over 2.5"}, "emitted_light_eV": {"HSE06": 6.66, "DD-r²SCAN": 7.84, "HISS": 7.44, "r²SCAN": 6.44}, "its_width_at_0_K_eV": {"HSE06": 0.68, "DD-r²SCAN": 0.72, "HISS": 0.74, "r²SCAN": 0.6}, "absorbed_light_that_frees_the_carrier_eV": {"DD-r²SCAN": 10.09}, "doubts_on_the_cross_section": "In HSE06 the capture releases over three times its relaxation energy, where one vibration gives far too little, and other routes usually take over. The coupling is that of one of several orbitals of nearly the same energy, so the carrier's own may differ. An attractive centre often captures much faster through its hydrogen-like states.", "direct_multiphonon_cross_section_at_300_K_cm²": {"HSE06": "under 1e-24", "DD-r²SCAN": "under 1e-24", "HISS": "under 1e-24", "r²SCAN": "under 1e-24"}}, "hole_capture": {"reaction": "Hg_Al(+1) + h⁺ → Hg_Al(+2)", "centre": "repulsive", "energy_released_eV": {"HSE06": 0.34, "DD-r²SCAN": 1.03, "HISS": 0.69, "r²SCAN": -0.1}, "barrier_rests_on_an_extended_curve_in": "HISS", "barrier_on_the_curves_eV": {"DD-r²SCAN": 0.0, "HISS": 0.05}, "Marcus's_barrier_eV": {"HSE06": 0.11, "DD-r²SCAN": 0.0, "HISS": 0.05, "r²SCAN": 0.24}, "emitted_light_eV": {"DD-r²SCAN": 0.06}, "absorbed_light_that_frees_the_carrier_eV": {"HSE06": 1.46, "DD-r²SCAN": 2.31, "HISS": 2.0, "r²SCAN": 0.71}, "doubts_on_the_cross_section": "The coupling along the line is very weak, as it is where symmetry forbids it, so other vibrations, or a band just past the edge, may carry the capture. With the coupling at Hg_Al(+1) instead, HSE06 gives 1.7e-23 cm².", "direct_multiphonon_cross_section_at_300_K_cm²": {"HSE06": 3.9e-22, "DD-r²SCAN": 9.6e-21, "HISS": 2e-21, "r²SCAN": "under 1e-24"}, "its_range_among_the_hybrids_in_decades": 1.4, "in_HSE06": {"coupling_eV_per_u½Å": 0.0009, "coupling_taken_at": "Hg_Al(+2)", "Sommerfeld_factor_at_300_K": 0.0013, "coefficient_at_300_K_cm³_per_s": 3.1e-15, "cross_section_cm²": {"150 K": 3.6e-23, "450 K": 1.4e-21}, "its_activation_energy_near_300_K_eV": 0.09}}, "agreement_between_methods": {"the_level_lies": {"in the gap's lower half": "HSE06, DD-r²SCAN and HISS", "outside the gap": "r²SCAN"}, "the_lower_barrier_on_the_curves_is": {"the hole's": "HSE06, DD-r²SCAN, HISS and r²SCAN"}, "the_electron's_capture_is": {"inverted": "HSE06, DD-r²SCAN, HISS and r²SCAN"}, "the_hole's_capture_is": {"not inverted": "HSE06, HISS and r²SCAN", "inverted": "DD-r²SCAN"}, "range_of_λ_among_the_hybrids_as_percent_of_its_mean": 17}, "atoms_in_HSE06": {"orbital_that_takes_the_carrier": "By Löwdin's projections at x = 0.5 and one k-point, which can make like atoms differ, it has 20% on Hg1 (mostly d), 16% on O1 (mostly p), 16% on O3 (mostly p), 16% on O2 (mostly p) and 15% on O4 (mostly p), and 3% on the half of the atoms that is furthest from the defect.", "bonds_and_near_distances_that_change_most_Å_from_+2_to_+1": ["O3–Hg1 2.025 → 2.152", "O4–Hg1 2.025 → 2.152", "O4–Al1 2.111 → 2.027", "O1–Al2 1.993 → 1.910", "Al1–O3 2.105 → 2.027", "O2–Al3 1.982 → 1.910"], "columns": "atom | place at x = 0, in Å from the defect's middle | move to x = 1, in Å | moments at x = 0 and 1, in μB | Bader charges likewise", "nearest_atoms": ["Hg1 | 0.00 0.00 0.00 | -0.01 0.00 0.07 | 0.18 0.45 | 1.63 1.45", "O1 | 1.77 -0.09 0.87 | 0.10 -0.03 0.02 | 0.02 0.20 | -1.30 -1.42", "O2 | -0.81 1.59 0.87 | -0.04 0.09 0.03 | 0.03 0.20 | -1.29 -1.42", "O3 | 0.81 -1.27 -1.36 | 0.01 -0.04 -0.07 | 0.04 0.24 | -1.31 -1.43", "O4 | -1.51 -0.05 -1.35 | -0.04 -0.01 -0.07 | 0.05 0.24 | -1.30 -1.43", "O5 | -1.05 -1.58 0.90 | 0.01 0.01 0.00 | 0.24 0.20 | -1.41 -1.42", "O6 | 0.72 1.40 -1.48 | -0.01 -0.04 0.06 | 0.30 0.24 | -1.39 -1.43", "Al1 | 0.01 0.03 -2.81 | -0.02 -0.03 0.08 | 0.00 0.00 | 2.58 2.59", "Al2 | 2.39 -1.40 2.24 | 0.02 0.02 -0.02 | 0.00 0.00 | 2.59 2.59", "Al3 | 0.00 2.78 2.23 | -0.02 0.00 -0.01 | 0.00 0.00 | 2.59 2.59", "O7 | 1.44 -2.73 -3.45 | 0.01 -0.02 -0.04 | 0.00 0.02 | -1.70 -1.71"]}, "curves_in_HSE06": {"columns": "x | Q in u½Å | the cell's energy in eV above its own minimum, of Hg_Al(+2) | of Hg_Al(+1). Brackets mark a point that the curve leaves out, as one charge's electrons are changing their state there or before it, and a dash one that wasn't obtained.", "points": ["-1.85 | -3.03 | 2.625 | 6.767", "-1.40 | -2.30 | 1.423 | 4.634", "-0.96 | -1.57 | 0.624 | 2.964", "-0.50 | -0.82 | 0.160 | 1.679", "0.00 | 0.00 | 0.000 | 0.719", "0.25 | 0.41 | 0.036 | 0.397", "0.50 | 0.82 | 0.137 | 0.173", "0.75 | 1.23 | 0.295 | 0.042", "1.00 | 1.64 | 0.495 | 0.000", "1.45 | 2.38 | (0.805) | 0.133", "1.96 | 3.22 | – | 0.587", "2.51 | 4.11 | – | 1.385", "3.10 | 5.08 | – | 2.579"]}, "host_crystal": {"primitive_cell_Å": ["-4.7596 0.0000 0.0000", "2.3798 -4.1219 0.0000", "-2.3798 1.3740 4.3321"], "supercell_matrix": [[-2, -3, -1], [0, 2, -1], [3, 0, -1]], "nearest_image_Å": 12.7, "means_over_directions_in_r²SCAN": {"optical_permittivity": 3.1, "static_permittivity": 10.1, "mean_longitudinal_optical_phonon_meV": 108}, "masses_of_one_band_and_valley_in_HSE06": {"electron": {"density_of_states": 0.38, "harmonic_mean": 0.38}, "hole": {"density_of_states": 2.1, "harmonic_mean": 0.9}}}, "notes_on_the_results": {"notes_with_values_in_HSE06_unless_they_name_another_method": ["In HISS the carrier changes its orbital on the defect between the minima. The curves keep to one orbital, so barriers beyond that change are less sure.", "In r²SCAN the level lies outside the gap, so one of the two charges would give up its carrier to a band."]}, "run_times": ["HSE06 relaxation and search for lower electronic states in our DFT code, 3 runs (190 atoms): 22 to 41 s each on one H100.", "HSE06 in our DFT code: both charges' relaxations, the points of both curves, and the searches for lower electronic states (190 atoms): 194 s on one H100.", "HSE06 relaxation of the perfect supercell, and band edges in the primitive cell, in our DFT code (190 atoms): 22 s on one H200.", "HSE06 electron–phonon couplings with the band edges in our DFT code (190 atoms): 139 s on one H100.", "DD-r²SCAN in our DFT code: both charges' relaxations, the points of both curves, and the searches for lower electronic states (190 atoms): 284 s on one H100.", "DD-r²SCAN relaxation of the perfect supercell, and band edges in the primitive cell, in our DFT code (190 atoms): 14 s on one H200.", "HISS in our DFT code: both charges' relaxations, the points of both curves, and the searches for lower electronic states (190 atoms): 246 s on one H100.", "HISS relaxation of the perfect supercell, and band edges in the primitive cell, in our DFT code (190 atoms): 28 s on one H200.", "r²SCAN in our DFT code: both charges' relaxations, the points of both curves, and the searches for lower electronic states (190 atoms): 856 s on 32 vCPUs (AMD EPYC 9755).", "r²SCAN relaxation of the perfect supercell, and band edges in the primitive cell, in our DFT code (190 atoms): 12 s on 32 vCPUs (AMD EPYC)."]}